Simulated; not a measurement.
{"material": "amorphous Hf₅₇La₄₃ oxynitride with 32% N", "family": "amorphous high-κ oxides", "design": {"base": "Hf", "second": "La", "second_percent": 43, "third": null, "third_percent": 0, "fourth": null, "fourth_percent": 0, "nitrogen": 32}, "nominal_atomic_percent": {"Hf": 22.45, "La": 16.94, "N": 19.4, "O": 41.22}, "method": "One cell of this glass, which learned potentials quenched from the melt and DFT then relaxed. One cell's values scatter about the glass's. Springs kept the hot anions from pairing. So fast a quench leaves more disorder than a real glass has, and the composition may really crystallise or unmix. VASP then calculated the cells in r²SCAN+rVV10 at one k-point, without spin. A cell counts as relaxed if no force is over 0.15 eV/Å. A learned potential proposes how the ions follow a strain or a field, and directions in which it slides are pinned. That can leave one cell's modulus a fifth too high. The moduli are Voigt's averages, an upper bound. Neighbours are counted within 1.32 times the cation's usual distance to its three nearest anions, and their means are over the cations. The mean bond length averages each kind of bond's median. The formation energy is from the elements' crystals and molecules, whose runs had their own cutoff and k-meshes, with no correction. The electrons' responses are plain r²SCAN's. The spectrum is of independent electrons on a finer mesh, with the empty bands raised by HSE06's shift. Tauc's line is fitted where α is 30,000 to 200,000 per cm, and no gap is given where it ends well below the cells' lowest transitions. The index is at 633 nm, from ε∞ in a finite field, with that spectrum's dispersion.", "check_against_measurements": {"summary": "Against measurements on dense films and bulk glasses of oxides and oxynitrides, this method's mean error, and its root-mean-square error in a change, were: density 1% low and 5% (45 cases); Young's modulus 18% low and 21% (29 cases); index 1% high and 3% (34 cases); dielectric constant κ 3% low and 37% (76 cases); Tauc gap 13% low and 23% (31 cases, and 1 with no value). Over amorphous materials of all sorts, they were 1% high and 2% for 50 bond lengths, and 1% high and 13% for 53 coordination numbers. No formation energy or thermal conductivity was compared.", "properties": {"density": {"bar": "met", "least_change_taken_as_resolved": "12%"}, "Young's modulus": {"bar": "missed, with an error in a change of 21% (23% among films), against a bar of 11% and 64% for predicting no change", "least_change_taken_as_resolved": "26%"}, "refractive index": {"bar": "missed, with an error in a change of 4.1% among films, against a bar of 3.5% and 19% for predicting no change", "least_change_taken_as_resolved": "7%"}, "dielectric constant κ": {"bar": "missed, with an error in a change of 37% (45% among films), against a bar of 15% and 90% for predicting no change", "least_change_taken_as_resolved": "57%"}, "Tauc gap": {"bar": "missed, with an error in a change of 23%, against a bar of 9% and 39% for predicting no change", "least_change_taken_as_resolved": "26%"}, "mean bond length": {"bar": "missed, with an error in a change of 2.7% among films, against a bar of 2% and 22% for predicting no change", "least_change_taken_as_resolved": "4%"}, "mean coordination number": {"bar": "missed, with an error in a change of 13% (15% among films), against a bar of 10% and 69% for predicting no change", "least_change_taken_as_resolved": "17%"}}}, "known_limit": "In the comparison with measurements, five of nine films with much La or Zr had a calculated κ of 1.6 to 1.8 times the measured one, though two of LaLuO₃ had a third too little. So a rise in κ that comes from adding either may not be real.", "atoms_in_the_cell": {"Hf": 22, "La": 17, "N": 19, "O": 41}, "density_g_per_cm3": 8.226, "youngs_modulus_gpa": 106.802, "mean_coordination": 6.205, "mean_bond_length_angstrom": 2.313, "formation_energy_ev_per_atom": -3.067, "static_dielectric_constant": 28.131, "refractive_index": 2.322, "tauc_gap_ev": 3.445, "bulk_modulus_gpa": 103.573, "shear_modulus_gpa": 40.207, "electronic_dielectric_constant": 5.107, "hse06_gap_between_levels_at_gamma_ev": 3.318, "failures": [], "structure_from_the_learned_potential": {"cubic_cell_side_angstrom": 11.328, "positions_angstrom": {"Hf": [[0.157, 9.212, 8.221], [4.824, 0.126, 6.718], [0.148, 4.625, 1.611], [0.197, 1.569, 6.739], [9.156, 3.746, 7.638], [10.84, 4.357, 4.891], [5.177, 0.425, 0.803], [1.312, 0.836, 0.393], [10.381, 0.554, 9.405], [10.205, 9.825, 0.793], [9.231, 7.307, 6.3], [7.936, 10.706, 2.543], [7.532, 4.819, 11.307], [6.929, 8.937, 5.697], [5.693, 3.151, 6.129], [2.984, 4.182, 7.064], [1.275, 7.847, 1.446], [2.583, 4.766, 3.847], [0.788, 3.245, 9.754], [3.013, 1.462, 8.739], [0.495, 6.219, 7.413], [1.259, 7.224, 4.651]], "La": [[8.916, 6.827, 2.669], [10.703, 1.582, 2.941], [2.82, 6.163, 10.089], [6.747, 2.783, 2.804], [5.652, 7.534, 0.652], [3.253, 9.734, 10.4], [3.973, 3.563, 0.512], [6.703, 2.069, 9.358], [3.407, 8.395, 7.241], [2.817, 1.513, 4.152], [7.573, 9.742, 9.695], [6.305, 6.173, 8.617], [5.578, 6.017, 4.22], [8.209, 0.749, 5.851], [11.082, 9.923, 4.78], [10.139, 6.709, 10.393], [4.03, 9.198, 3.523]], "N": [[10.859, 11.067, 7.46], [3.816, 3.715, 5.143], [3.466, 10.759, 8.134], [4.852, 1.93, 7.742], [10.461, 2.506, 8.56], [2.806, 3.617, 9.402], [10.583, 7.834, 1.147], [9.932, 5.362, 6.582], [1.026, 3.508, 3.41], [8.116, 9.566, 0.788], [0.803, 2.987, 0.49], [10.338, 7.598, 8.058], [1.134, 1.076, 9.623], [7.935, 4.381, 9.262], [10.102, 2.67, 5.706], [2.032, 2.324, 7.043], [9.981, 10.534, 2.754], [1.288, 5.261, 5.67], [1.12, 8.286, 6.427]], "O": [[5.875, 1.363, 5.2], [5.854, 11.223, 10.303], [1.138, 6.147, 2.798], [7.062, 5.431, 1.931], [7.544, 2.625, 7.096], [4.557, 1.867, 2.175], [1.003, 5.984, 0.282], [0.307, 5.185, 9.117], [2.595, 6.117, 7.79], [7.636, 6.834, 10.699], [6.782, 4.087, 4.725], [9.0, 9.413, 5.77], [3.431, 1.033, 11.053], [1.672, 8.353, 9.269], [1.551, 8.769, 3.304], [7.529, 7.791, 7.429], [1.6, 0.788, 2.359], [3.228, 6.801, 4.42], [6.404, 3.091, 0.249], [7.694, 7.153, 4.832], [5.096, 8.189, 5.646], [4.579, 9.996, 1.322], [5.023, 4.789, 7.273], [1.209, 9.893, 0.55], [3.141, 7.722, 0.587], [3.968, 4.838, 2.39], [9.566, 4.908, 0.548], [10.483, 7.312, 4.557], [5.225, 5.449, 10.797], [8.355, 0.478, 9.163], [4.67, 7.967, 9.397], [8.405, 1.28, 3.616], [3.678, 10.848, 5.153], [9.933, 4.696, 3.121], [6.564, 10.498, 7.025], [10.218, 9.747, 9.902], [6.979, 0.785, 1.525], [0.599, 0.73, 4.874], [6.789, 10.094, 4.07], [10.584, 0.567, 0.254], [5.635, 7.769, 2.817]]}}, "structure_relaxed_by_dft": {"cubic_cell_side_angstrom": 11.333, "positions_angstrom": {"Hf": [[0.167, 9.227, 8.225], [4.834, 0.123, 6.714], [0.146, 4.649, 1.603], [0.208, 1.577, 6.742], [9.158, 3.744, 7.648], [10.827, 4.37, 4.885], [5.172, 0.433, 0.808], [1.333, 0.774, 0.392], [10.376, 0.559, 9.413], [10.181, 9.824, 0.787], [9.235, 7.309, 6.313], [7.921, 10.716, 2.548], [7.536, 4.812, 11.302], [6.954, 8.948, 5.709], [5.696, 3.142, 6.15], [2.981, 4.197, 7.028], [1.293, 7.858, 1.441], [2.587, 4.772, 3.841], [0.776, 3.25, 9.792], [3.002, 1.462, 8.73], [0.48, 6.205, 7.431], [1.254, 7.217, 4.647]], "La": [[8.895, 6.837, 2.667], [10.707, 1.607, 2.897], [2.824, 6.164, 10.079], [6.712, 2.785, 2.828], [5.662, 7.509, 0.686], [3.317, 9.733, 10.38], [3.96, 3.57, 0.524], [6.701, 2.051, 9.365], [3.395, 8.394, 7.204], [2.819, 1.512, 4.171], [7.553, 9.724, 9.654], [6.28, 6.186, 8.62], [5.574, 6.017, 4.267], [8.244, 0.755, 5.851], [11.11, 9.938, 4.76], [10.127, 6.736, 10.389], [4.046, 9.189, 3.533]], "N": [[10.855, 11.085, 7.471], [3.822, 3.708, 5.132], [3.463, 10.77, 8.129], [4.857, 1.929, 7.744], [10.458, 2.502, 8.576], [2.804, 3.625, 9.424], [10.597, 7.844, 1.168], [9.954, 5.369, 6.588], [1.02, 3.525, 3.403], [8.11, 9.547, 0.802], [0.801, 3.002, 0.509], [10.359, 7.598, 8.07], [1.128, 1.089, 9.64], [7.915, 4.383, 9.244], [10.095, 2.681, 5.726], [2.056, 2.325, 7.021], [9.97, 10.549, 2.753], [1.303, 5.256, 5.675], [1.092, 8.302, 6.418]], "O": [[5.814, 1.368, 5.187], [5.829, 11.195, 10.306], [1.172, 6.157, 2.785], [7.063, 5.432, 1.913], [7.544, 2.605, 7.105], [4.545, 1.862, 2.183], [1.01, 6.005, 0.273], [0.296, 5.188, 9.136], [2.595, 6.131, 7.788], [7.642, 6.831, 10.689], [6.8, 4.086, 4.747], [9.025, 9.414, 5.766], [3.428, 1.02, 11.057], [1.684, 8.356, 9.263], [1.563, 8.772, 3.307], [7.543, 7.813, 7.458], [1.602, 0.825, 2.36], [3.237, 6.825, 4.45], [6.408, 3.083, 0.234], [7.699, 7.155, 4.857], [5.125, 8.194, 5.676], [4.604, 10.006, 1.353], [5.03, 4.816, 7.231], [1.247, 9.917, 0.538], [3.164, 7.728, 0.593], [3.994, 4.857, 2.396], [9.561, 4.92, 0.518], [10.489, 7.26, 4.562], [5.228, 5.443, 10.794], [8.352, 0.464, 9.19], [4.718, 7.99, 9.392], [8.386, 1.281, 3.621], [3.665, 10.811, 5.167], [9.928, 4.69, 3.099], [6.581, 10.517, 7.038], [10.219, 9.728, 9.913], [6.982, 0.791, 1.511], [0.561, 0.745, 4.873], [6.78, 10.108, 4.086], [10.597, 0.549, 0.257], [5.687, 7.771, 2.845]]}}, "run_times": ["melt and quench on the learned potential PET-MAD-S 1.6 (with VASP's single points, to correct its pressure), 6 runs (99 atoms): 6,648 to 7,820 s each on 4 vCPUs (AMD EPYC).", "r²SCAN+rVV10 relaxation in VASP, 6 runs (99 atoms): 645 to 7,101 s each on 16 vCPUs (AMD EPYC, Intel Xeon).", "r²SCAN response to a field in VASP, 4 runs (99 atoms): 2,112 to 5,025 s each on 16 vCPUs (AMD EPYC, Intel Xeon).", "r²SCAN+rVV10 force constants in VASP, 4 runs (99 atoms): 827 to 1,543 s each on 16 vCPUs (AMD EPYC, Intel Xeon).", "r²SCAN+rVV10 elastic constants in VASP, 6 runs (99 atoms): 2,267 to 5,854 s each on 16 vCPUs (AMD EPYC).", "HSE06 levels in VASP, 4 runs (99 atoms): 374 to 552 s each on 16 vCPUs (AMD EPYC, Intel Xeon).", "r²SCAN optical spectrum in VASP, 4 runs (99 atoms): 965 to 1,878 s each on 16 vCPUs (AMD EPYC, Intel Xeon)."]}